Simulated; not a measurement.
{"formula": "CaSi(PO4)2", "space_group": "C2/m", "property": "phonon spectrum", "method": {"name": "harmonic phonons by finite displacements in r²SCAN", "program": "Our DFT code for the forces and phonopy 4.13 for the interpolation, with our own scripts for the force constants and sums", "known_error": "In our tests of r²SCAN, 11 of 136 crystals with a measured structure had an imaginary mode, and in 7 crystals whose lowest mode was at 20i to 73i cm⁻¹, VASP's lay within 9 cm⁻¹ of it."}, "notes": ["The force constants are from frozen waves at 14 distinct wavevectors, on a superlattice that is at least 13 Å across.", "The LO–TO splitting is from Born charges and ε∞ found by perturbation theory in our DFT code with r²SCAN.", "The optical frequencies at Γ are without the shift of the longitudinal modes.", "The zone's boundary is listed only where a wave doubles the cell.", "The dispersion's lines are in the reciprocal axes of the conventional cell, and run from Γ up to the wave that doubles the primitive cell. A point with * is interpolated, which is least sure for the lowest branches, and can make a real mode imaginary. At ζ = 0 the longitudinal modes have their shift for that direction.", "A negative frequency is an imaginary one.", "Wavevectors q are in the reciprocal axes of the conventional cell.", "The remaining notes are on the crystal's structure and ground state.", "The gap in r²SCAN is typically 20 to 30% too narrow, by our tests."], "caution": "Some of these results are doubtful; see the notes after them.", "structure": {"cell": {"a": 7.652, "b": 4.995, "c": 6.903, "beta": 93.08}, "sites": [["Ca", "2a", 0, 0, 0], ["Si", "2c", 0, 0, 0.5], ["P", "4i", 0.3628, 0, 0.7119], ["O", "4i", 0.2223, 0, 0.5475], ["O", "4i", 0.3015, 0, 0.9148], ["O", "8j", 0.0217, 0.2465, 0.313]], "relaxed_in": "r²SCAN", "starting_structure": "a calculated one from the Open Quantum Materials Database"}, "values": {"has_imaginary_modes": true, "most_imaginary_frequency_cm-1": -82, "most_imaginary_at": "q = (1/2, 0, −1/2)", "highest_frequency_cm-1": 1269, "optical_frequencies_at_gamma_cm-1": [43, 151, 152, 207, 209, 229, 245, 258, 278, 307, 319, 427, 427, 444, 476, 496, 511, 527, 552, 558, 588, 622, 630, 688, 733, 944, 976, 1001, 1013, 1083, 1109, 1157, 1236], "highest_longitudinal_frequency_at_gamma_cm-1": 1269, "frequencies_at_zone_boundary_cm-1": {"q = (1, 0, 1/2)": [-75, 126, 151, 166, 173, 184, 199, 220, 242, 252, 318, 356, 358, 370, 373, 403, 418, 424, 453, 462, 530, 565, 571, 595, 630, 635, 671, 802, 950, 984, 1019, 1044, 1106, 1174, 1179, 1211], "q = (0, 0, 1/2)": [-73, 78, 99, 118, 127, 139, 193, 202, 232, 239, 286, 292, 307, 331, 424, 430, 450, 478, 496, 512, 526, 555, 557, 588, 629, 667, 687, 772, 944, 976, 1000, 1016, 1084, 1109, 1238, 1259], "q = (1, 0, 0)": [45, 84, 84, 177, 183, 187, 196, 205, 243, 270, 316, 358, 368, 371, 372, 409, 411, 424, 453, 470, 529, 561, 564, 593, 616, 640, 687, 800, 950, 984, 1019, 1048, 1115, 1147, 1189, 1219], "q = (1/2, 1/2, 0)": [50, 105, 142, 167, 182, 191, 206, 243, 246, 321, 324, 335, 358, 368, 374, 398, 402, 423, 458, 510, 519, 560, 567, 597, 626, 663, 673, 763, 964, 994, 1032, 1035, 1110, 1146, 1181, 1216], "q = (1/2, 1/2, 1/2)": [103, 104, 116, 160, 186, 208, 218, 241, 246, 304, 327, 335, 355, 369, 373, 398, 402, 427, 456, 512, 521, 557, 563, 587, 622, 659, 683, 762, 966, 989, 1031, 1043, 1115, 1128, 1181, 1223]}, "dispersion_cm-1": {"(ζ, 0, 0)": {"ζ = 0": [0, 0, 0, 43, 152, 172, 207, 209, 231, 245, 258, 294, 307, 319, 427, 427, 448, 496, 510, 511, 527, 558, 586, 588, 630, 663, 688, 742, 944, 976, 1001, 1034, 1083, 1145, 1233, 1236], "ζ = 1/2": [39, 78, 117, 123, 144, 179, 205, 211, 227, 261, 291, 307, 332, 336, 405, 419, 445, 450, 484, 493, 545, 563, 579, 584, 617, 636, 695, 772, 947, 980, 1023, 1037, 1094, 1148, 1205, 1233], "ζ = 1": [45, 84, 84, 177, 183, 187, 196, 205, 243, 270, 316, 358, 368, 371, 372, 409, 411, 424, 453, 470, 529, 561, 564, 593, 616, 640, 687, 800, 950, 984, 1019, 1048, 1115, 1147, 1189, 1219]}, "(0, ζ, 0)": {"ζ = 0": [0, 0, 0, 117, 151, 152, 207, 210, 229, 245, 258, 278, 307, 319, 427, 444, 476, 496, 510, 527, 552, 558, 575, 588, 622, 640, 688, 733, 944, 1001, 1013, 1083, 1109, 1130, 1157, 1236], "ζ = 1/2": [51, 104, 158, 168, 189, 192, 228, 240, 261, 284, 305, 343, 344, 366, 373, 394, 412, 438, 480, 503, 533, 537, 551, 598, 647, 647, 686, 754, 975, 983, 1035, 1060, 1096, 1153, 1168, 1217], "ζ = 2/3*": [-33, 86, 166, 186, 188, 206, 219, 252, 282, 288, 304, 314, 347, 369, 376, 378, 425, 441, 467, 480, 525, 545, 551, 590, 636, 651, 686, 775, 971, 985, 1036, 1046, 1102, 1153, 1178, 1216], "ζ = 1": [45, 84, 84, 177, 183, 187, 196, 205, 243, 270, 316, 358, 368, 371, 372, 409, 411, 424, 453, 470, 529, 561, 564, 593, 616, 640, 687, 800, 950, 984, 1019, 1048, 1115, 1147, 1189, 1219]}, "(0, 0, ζ)": {"ζ = 0": [0, 0, 0, 43, 151, 152, 207, 209, 245, 258, 260, 307, 310, 319, 427, 427, 450, 476, 496, 511, 527, 554, 558, 588, 630, 666, 688, 772, 944, 976, 1001, 1015, 1083, 1110, 1236, 1261], "ζ = 1/4*": [-47, 50, 59, 76, 142, 157, 201, 203, 238, 244, 274, 303, 307, 325, 425, 429, 450, 477, 496, 512, 526, 554, 557, 588, 629, 666, 688, 772, 944, 976, 1000, 1016, 1083, 1110, 1237, 1260], "ζ = 1/2": [-73, 78, 99, 118, 127, 139, 193, 202, 232, 239, 286, 292, 307, 331, 424, 430, 450, 478, 496, 512, 526, 555, 557, 588, 629, 667, 687, 772, 944, 976, 1000, 1016, 1084, 1109, 1238, 1259]}}, "density_of_states": {"bin_width_cm-1": 100, "percent_of_modes": [4, 11, 13, 12, 12, 13, 8, 3, 0, 6, 7, 6, 4], "percent_imaginary": 0.7}, "mean_frequency_cm-1": null, "zero_point_energy_meV_per_atom": null, "vibrational_entropy_J_per_K_mol_atoms": null, "isochoric_heat_capacity_J_per_K_mol_atoms": null}, "ground_state": {"method": "r²SCAN", "program": "our DFT code", "energy_above_hull_meV_per_atom": 17, "magnetic_order": "none"}, "notes_on_the_results": {"notes": ["There are imaginary modes at 3 of the 14 wavevectors that were calculated. The lowest calculated mode is 82i cm⁻¹ at q = (1/2, 0, −1/2). It has 49% of its kinetic energy on O and 48% on Ca, and moves the atoms mostly along b. Ca moves furthest. So the crystal would distort at 0 K, unless zero-point motion prevents it. Heat can make such a structure stable, which harmonic phonons can't show.", "The sums over the modes don't count as values, since they need every mode to be real. With every imaginary mode, which is 0.7% of all, taken as a real one of the same size, the sums over the zone give a mean frequency of 537 cm⁻¹, a zero-point energy of 99.9 meV per atom, and at 298 K an entropy of 14.0 and a heat capacity of 15.2 J/(K·mol of atoms). The lowest gap in the spectrum runs from 802 to 943 cm⁻¹."]}, "run_times": {"this_property": ["Our DFT code, r²SCAN single point, 27 runs (12 atoms, 128 k-points): 9 to 18 s each on 4 vCPUs (Intel Xeon), summing to 7.1 min.", "Our DFT code, r²SCAN single point, 189 runs: from 5 s (24 atoms, 64 k-points) to 48 s (48 atoms, 32 k-points) on 16 vCPUs, summing to 61 min.", "Our DFT code, r²SCAN DFPT permittivity and Born charges with their ground state (12 atoms, 75 k-points, further k-points of its own for the field's response): 11 s on 16 vCPUs (AMD EPYC).", "phonopy, phonon spectrum and thermal properties from given force constants (12 atoms): 4 s on 4 vCPUs (AMD EPYC).", "phonopy, phonon density of states from given force constants (12 atoms): 3 s on 4 vCPUs (AMD EPYC).", "phonopy, phonon dispersion from given force constants (12 atoms): 1 s on 4 vCPUs (AMD EPYC).", "Together these used 17 vCPU-hours."]}}